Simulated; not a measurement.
{"material": "CoSi₂ on InGaP₂(110)", "family": "semiconductors under one contact", "design": {"semiconductor": "InGaP2", "face": "(110)", "contact": "CoSi2"}, "name": "CoSi₂ on InGaP₂(110)", "semiconductor": "InGaP2", "semiconductor_face": "(110)", "contact": "CoSi2", "contact_structure": "fluorite type", "contact_space_group": "Fm-3m", "spin": "none, so any magnetic order is left out", "terminating_element": null, "segregated_element": null, "method": "Periodic cells of alternating semiconductor and contact, each with two interfaces and its own orientation of the contact, which takes the strain. The learned potential PET-MAD chose each cell's endings and arrangement. Our DFT code then relaxed all but the semiconductor's middle in r²SCAN (PAW, 480 eV). A barrier joins r²SCAN's Fermi level to the bulk's HSE06 band edges through the electrostatic potential in that middle, with spin–orbit coupling in the valence edge. It and the interface energy are means of the cell's two interfaces. The interface energy is against the bulk semiconductor and the strained contact, whose strain energy is the learned potential's, at the chemical potentials given, which are in the middle of any range that is left free, and against the pure element for any added atoms. That with no reservoir has each cell at the potentials that favour it least, of those that the two crystals allow with the difference between the two mixed elements held as given. A relaxation has settled once its forces are under 0.12 eV/Å and the next step promises under 0.03 eV, or once they are under 0.35 eV/Å and two steps have gained under 0.03 eV.", "check_against_measurements": {"summary": "The calculated electron barriers were compared with 84 published values, for cleanly laid metals and a few silicides on 16 semiconductors, and their difference between two semiconductors under one contact was 0.42 eV off (root mean square), or 0.38 eV without two partly finished cases. Diamond, SiC, GaN and ZnO were then set aside, as their barriers had been 0.6 to 1.2 eV off in separate checks of changing the contact, and on the other eleven it was 0.30 eV off, against 0.58 eV for predicting none, with barriers that were 0.16 eV too low on average, and nearly 0.4 eV on ZnS, ZnTe and CdTe. The difference between two contacts on one III–V crystal was worse than predicting none, and so was that between two nitrides or other such compounds on Si or Ge. On Ge, counting a later comparison, six of the seven contacts that were calculated under 0.35 eV measure 0.49 to 0.60. The ordered alloys, InAs, GaSb, AlSb, AlP, BP, BAs, BeTe, CdSe, the polar faces of CdS, compound contacts on any of these but Si and Ge, hole barriers, interface energies and the effect of changing the face are unchecked.", "properties": {"electron barrier": {"bar": "missed, with an error in a change of 0.42 eV, against a bar of 0.40 and 1.50 for predicting no change, once two partly finished cases are counted", "least_change_taken_as_resolved": "0.45 eV"}}, "failed": {"a barrier's change between two contacts on one III–V crystal": "an error in a change of 0.22 eV, against a bar of 0.40 and 0.17 for predicting no change", "a barrier's change between two nitrides or other such compounds on Si or Ge": "an error in a change of 0.36 eV, against a bar of 0.40 and 0.26 for predicting no change"}}, "notes": ["with one cell, the barrier is that of the arrangement found, and another search could give a different one", "every interface is clean and at 0 K; the search lets the outer 3 to 4 Å of each crystal mix, which for a reactive metal can take up most or all of the contact, as that may be only 11 Å thick", "the search is short and can miss the lowest arrangement, and the barriers have no image lowering or band bending", "the k-mesh is shifted to leave out the zone's centre, so states at a band's very edge aren't sampled; a negative barrier means that the Fermi level lies in the band, and its size is rough", "VASP supplied the band edges' small steps from the k-mesh to the true extrema, and the spin–orbit shift", "the two mixed elements' chemical potentials differ as the energies of formation of InP and GaP do, or as nearly as the contact allows", "InGaP₂ is an ordered crystal, which stands for the alloy with equal parts"], "electron_barrier_eV": 0.99, "hole_barrier_eV": 0.74, "hse06_band_gap_eV": 1.73, "interface_energy_J_per_m2": 1.43, "interface_energy_with_no_reservoir_J_per_m2": 1.9, "values_are": "means over the cells", "cells_without_a_result": 0, "barrier_standard_error_eV": 0.14, "barrier_standard_error_is": "from the 0.14 eV by which such a contact's cells usually scatter", "chemical_potentials_against_the_elements_eV": {"In": -0.35, "Ga": -0.64, "P": -0.35, "Co": -0.62, "Si": -0.31}, "cells": [{"contact_face": "(100)", "contact_strains_percent": [6.5, 1.4], "area_angstrom2": 91.5, "formula": "Co37Ga28In25P56Si60", "electron_barrier_eV": 0.99, "hole_barrier_eV": 0.74, "interface_energy_J_per_m2": 1.43, "k_mesh": [4, 2, 1], "largest_force_eV_per_angstrom": 0.094, "relaxation_settled": true, "thickest_mixed_layer_angstrom": 0.0, "contact_atoms": 97, "contact_atoms_over_3.6_angstrom_from_the_semiconductors": 62, "structure_from_the_learned_potential": {"lattice_angstrom": [[8.004, 0.0, 0.0], [0.0, 11.427, 0.0], [-2.005, -1.786, 40.291]], "species": ["Co", "Co", "Co", "Co", "Co", "Co", "Si", "Si", "Si", "Si", "Si", "Si", "Si", "Si", "Si", "Si", "Si", "Si", "Co", "Co", "Co", "Co", "Co", "Co", "P", "P", "P", "P", "P", "Ga", "Ga", "Ga", "Ga", "In", "In", "P", "P", "In", "P", "P", "In", "P", "P", "Ga", "Ga", "P", "Ga", "Ga", "P", "In", "In", "In", "In", "P", "P", "P", "P", "Ga", "P", "Ga", "P", "Ga", "P", "Ga", "P", "P", "In", "P", "In", "P", "In", "P", "In", "Ga", "P", "Ga", "P", "Ga", "P", "Ga", "P", "P", "In", "P", "In", "P", "In", "P", "In", "Ga", "P", "Ga", "P", "Ga", "P", "Ga", "P", "P", "In", "P", "In", "P", "In", "P", "In", "Ga", "P", "Ga", "P", "Ga", "P", "Ga", "P", "P", "P", "P", "P", "In", "In", "In", "In", "Ga", "Ga", "P", "P", "Ga", "Ga", "In", "P", "P", "P", "P", "P", "Co", "Co", "Co", "Co", "Co", "Co", "Co", "Si", "Si", "Si", "Si", "Si", "Si", "Si", "Si", "Si", "Si", "Si", "Si", "Co", "Co", "Co", "Co", "Co", "Co", "Si", "Si", "Si", "Si", "Si", "Si", "Si", "Si", "Si", "Si", "Si", "Si", "Co", "Co", "Co", "Co", "Co", "Co", "Si", "Si", "Si", "Si", "Si", "Si", "Si", "Si", "Si", "Si", "Si", "Si", "Co", "Co", "Co", "Co", "Co", "Co", "Si", "Si", "Si", "Si", "Si", "Si", "Si", "Si", "Si", "Si", "Si", "Si"], "cartesian_positions_angstrom": [[-0.005, 9.366, -17.842], [4.007, 9.367, -17.843], [0.025, 5.639, -17.83], [3.964, 5.64, -17.832], [-0.006, 1.766, -17.817], [3.983, 1.766, -17.819], [5.991, 1.858, -16.633], [1.991, 1.847, -16.634], [1.997, 5.652, -16.614], [5.997, 5.653, -16.574], [6.004, 9.453, -16.554], [2.002, 9.432, -16.532], [0.009, 7.523, -16.524], [3.986, 7.523, -16.526], [-0.017, 3.709, -16.519], [0.011, 11.238, -16.512], [4.016, 11.24, -16.513], [4.02, 3.709, -16.52], [2.014, 11.413, -15.383], [6.015, 11.418, -15.38], [6.001, 3.725, -15.325], [2.002, 3.732, -15.312], [5.996, 7.622, -15.21], [1.997, 7.558, -15.109], [2.016, 5.555, -14.212], [4.054, 7.277, -14.16], [-0.064, 7.273, -14.161], [2.007, 1.814, -14.132], [6.008, 1.824, -14.096], [7.572, 4.844, -13.955], [4.447, 4.847, -13.945], [4.017, 0.328, -13.861], [0.002, 0.328, -13.861], [2.009, 8.658, -12.435], [6.014, 8.707, -12.432], [8.026, 10.277, -12.022], [4.0, 10.276, -12.023], [2.011, 2.799, -11.775], [4.079, 4.214, -11.72], [7.95, 4.217, -11.728], [6.016, 2.635, -11.661], [2.008, 7.118, -10.261], [6.011, 7.156, -10.256], [4.023, 5.832, -10.032], [7.995, 5.83, -10.034], [2.01, 1.207, -9.86], [0.03, 11.328, -9.894], [3.987, 11.326, -9.894], [6.011, 1.114, -9.751], [2.006, 8.478, -8.088], [6.007, 8.512, -8.078], [2.006, 2.911, -7.977], [6.008, 2.92, -7.964], [4.006, 4.484, -8.025], [8.01, 4.484, -8.025], [0.021, 10.024, -7.94], [3.991, 10.024, -7.939], [8.004, 0.0, -6.003], [6.003, 7.021, -6.003], [8.004, 5.714, -6.003], [6.003, 1.308, -6.003], [4.002, 0.0, -6.003], [2.001, 7.021, -6.003], [4.002, 5.714, -6.003], [2.001, 1.308, -6.003], [8.004, 10.119, -4.002], [6.003, 8.57, -4.002], [8.004, 4.406, -4.002], [6.003, 2.857, -4.002], [4.002, 10.119, -4.002], [2.001, 8.57, -4.002], [4.002, 4.406, -4.002], [2.001, 2.857, -4.002], [8.004, 0.0, -2.001], [6.003, 7.021, -2.001], [8.004, 5.714, -2.001], [6.003, 1.308, -2.001], [4.002, 0.0, -2.001], [2.001, 7.021, -2.001], [4.002, 5.714, -2.001], [2.001, 1.308, -2.001], [8.004, 10.119, 0.0], [6.003, 8.57, 0.0], [8.004, 4.406, 0.0], [6.003, 2.857, 0.0], [4.002, 10.119, 0.0], [2.001, 8.57, 0.0], [4.002, 4.406, 0.0], [2.001, 2.857, 0.0], [8.004, 0.0, 2.001], [6.003, 7.021, 2.001], [8.004, 5.714, 2.001], [6.003, 1.308, 2.001], [4.002, 0.0, 2.001], [2.001, 7.021, 2.001], [4.002, 5.714, 2.001], [2.001, 1.308, 2.001], [8.004, 10.119, 4.002], [6.003, 8.57, 4.002], [8.004, 4.406, 4.002], [6.003, 2.857, 4.002], [4.002, 10.119, 4.002], [2.001, 8.57, 4.002], [4.002, 4.406, 4.002], [2.001, 2.857, 4.002], [8.004, 0.0, 6.003], [6.003, 7.021, 6.003], [8.004, 5.714, 6.003], [6.003, 1.308, 6.003], [4.002, 0.0, 6.003], [2.001, 7.021, 6.003], [4.002, 5.714, 6.003], [2.001, 1.308, 6.003], [0.025, 4.284, 7.79], [3.957, 4.276, 7.816], [0.01, 10.152, 8.056], [4.027, 10.126, 8.054], [6.005, 2.822, 7.982], [6.033, 8.522, 8.114], [2.012, 8.532, 8.108], [1.967, 2.702, 8.175], [4.044, 5.637, 9.678], [0.079, 5.537, 9.724], [6.081, 6.776, 10.078], [2.039, 6.828, 10.098], [7.94, 10.687, 10.422], [4.034, 10.648, 10.426], [5.805, 1.706, 10.46], [1.487, 2.036, 10.795], [1.987, 9.554, 11.124], [6.005, 9.388, 11.111], [4.089, 3.73, 11.189], [7.994, 3.653, 11.215], [1.714, 11.596, 12.041], [4.008, 5.693, 12.256], [2.132, 3.731, 12.177], [5.806, 11.323, 12.185], [5.954, 7.506, 12.187], [2.089, 7.639, 12.183], [6.021, 3.736, 12.304], [8.017, 7.596, 13.359], [3.865, 11.494, 13.39], [7.847, 11.442, 13.411], [4.019, 7.697, 13.452], [5.953, 1.81, 13.498], [1.96, 5.743, 13.484], [1.964, 9.582, 13.479], [8.07, 3.828, 13.544], [1.989, 1.9, 13.536], [6.002, 9.431, 13.504], [6.098, 5.685, 13.535], [4.037, 3.748, 13.582], [3.959, 9.581, 14.703], [4.028, 5.721, 14.774], [7.994, 9.532, 14.705], [7.985, 1.907, 14.749], [3.95, 1.891, 14.803], [8.052, 5.708, 14.782], [2.053, 5.72, 16.025], [1.955, 1.898, 16.053], [1.975, 9.543, 16.026], [6.016, 5.717, 16.03], [5.99, 1.895, 16.029], [5.985, 9.539, 16.019], [8.006, 7.641, 16.025], [7.997, 3.798, 16.102], [7.989, 11.419, 16.047], [3.996, 7.652, 16.037], [3.994, 3.826, 16.108], [3.984, 11.418, 16.079], [5.997, 3.805, 17.33], [5.989, 11.422, 17.334], [5.994, 7.635, 17.301], [1.992, 3.812, 17.336], [1.981, 11.425, 17.343], [2.003, 7.636, 17.306], [7.999, 3.804, 18.596], [7.988, 11.416, 18.587], [8.002, 7.633, 18.563], [3.999, 3.802, 18.605], [3.99, 11.428, 18.598], [4.002, 7.63, 18.573], [5.996, 5.728, 18.607], [5.99, 1.904, 18.641], [5.997, 9.518, 18.635], [1.996, 5.732, 18.608], [1.994, 1.908, 18.647], [1.991, 9.518, 18.638], [3.989, 1.906, 19.913], [3.992, 9.515, 19.898], [3.995, 5.718, 19.865], [7.99, 1.896, 19.897], [7.993, 9.508, 19.903], [7.995, 5.726, 19.853], [5.996, 1.916, 21.178], [5.994, 9.51, 21.162], [5.998, 5.717, 21.11], [1.988, 1.916, 21.179], [1.995, 9.51, 21.162], [1.994, 5.718, 21.108], [3.996, 3.831, 21.201], [3.991, 11.421, 21.178], [4.0, 7.605, 21.201], [7.997, 3.825, 21.156], [7.992, 11.422, 21.169], [8.002, 7.599, 21.209]]}, "structure_relaxed_in_r2scan": {"lattice_angstrom": [[8.004, 0.0, 0.0], [0.0, 11.427, 0.0], [-2.021, -1.662, 40.284]], "species": ["Co", "Co", "Co", "Co", "Co", "Co", "Si", "Si", "Si", "Si", "Si", "Si", "Si", "Si", "Si", "Si", "Si", "Si", "Co", "Co", "Co", "Co", "Co", "Co", "P", "P", "P", "P", "P", "Ga", "Ga", "Ga", "Ga", "In", "In", "P", "P", "In", "P", "P", "In", "P", "P", "Ga", "Ga", "P", "Ga", "Ga", "P", "In", "In", "In", "In", "P", "P", "P", "P", "Ga", "P", "Ga", "P", "Ga", "P", "Ga", "P", "P", "In", "P", "In", "P", "In", "P", "In", "Ga", "P", "Ga", "P", "Ga", "P", "Ga", "P", "P", "In", "P", "In", "P", "In", "P", "In", "Ga", "P", "Ga", "P", "Ga", "P", "Ga", "P", "P", "In", "P", "In", "P", "In", "P", "In", "Ga", "P", "Ga", "P", "Ga", "P", "Ga", "P", "P", "P", "P", "P", "In", "In", "In", "In", "Ga", "Ga", "P", "P", "Ga", "Ga", "In", "P", "P", "P", "P", "P", "Co", "Co", "Co", "Co", "Co", "Co", "Co", "Si", "Si", "Si", "Si", "Si", "Si", "Si", "Si", "Si", "Si", "Si", "Si", "Co", "Co", "Co", "Co", "Co", "Co", "Si", "Si", "Si", "Si", "Si", "Si", "Si", "Si", "Si", "Si", "Si", "Si", "Co", "Co", "Co", "Co", "Co", "Co", "Si", "Si", "Si", "Si", "Si", "Si", "Si", "Si", "Si", "Si", "Si", "Si", "Co", "Co", "Co", "Co", "Co", "Co", "Si", "Si", "Si", "Si", "Si", "Si", "Si", "Si", "Si", "Si", "Si", "Si"], "cartesian_positions_angstrom": [[-0.003, 9.285, -17.85], [4.007, 9.286, -17.852], [0.022, 5.553, -17.805], [3.982, 5.554, -17.806], [0.008, 1.687, -17.792], [3.998, 1.688, -17.792], [6.007, 1.777, -16.627], [2.002, 1.676, -16.62], [2.001, 5.598, -16.612], [6.004, 5.578, -16.567], [6.002, 9.375, -16.55], [2.0, 9.33, -16.542], [0.007, 7.456, -16.515], [3.99, 7.457, -16.515], [-0.01, 3.634, -16.511], [0.006, 11.14, -16.518], [3.994, 11.139, -16.517], [4.009, 3.636, -16.511], [2.001, 11.247, -15.322], [6.002, 11.346, -15.362], [6.002, 3.647, -15.345], [2.001, 3.594, -15.31], [5.999, 7.546, -15.179], [2.0, 7.491, -15.068], [2.005, 5.448, -14.247], [4.066, 7.272, -14.162], [-0.069, 7.274, -14.161], [2.0, 1.716, -14.133], [6.002, 1.771, -14.074], [7.566, 4.817, -13.977], [4.44, 4.815, -13.974], [4.021, 0.279, -13.885], [-0.019, 0.28, -13.885], [2.0, 8.659, -12.474], [6.003, 8.687, -12.464], [8.009, 10.256, -12.018], [3.995, 10.255, -12.018], [1.999, 2.816, -11.79], [4.072, 4.216, -11.731], [7.93, 4.217, -11.732], [6.001, 2.63, -11.652], [1.998, 7.126, -10.277], [6.0, 7.163, -10.256], [4.014, 5.829, -10.04], [7.987, 5.829, -10.039], [1.999, 1.218, -9.877], [0.022, 11.328, -9.896], [3.976, 11.329, -9.897], [6.001, 1.114, -9.748], [1.999, 8.477, -8.093], [6.001, 8.52, -8.078], [1.999, 2.914, -7.981], [6.001, 2.924, -7.962], [3.999, 4.486, -8.027], [8.003, 4.486, -8.027], [0.017, 10.029, -7.942], [3.982, 10.03, -7.942], [8.004, 0.0, -6.003], [6.003, 7.021, -6.003], [8.004, 5.714, -6.003], [6.003, 1.308, -6.003], [4.002, 0.0, -6.003], [2.001, 7.021, -6.003], [4.002, 5.714, -6.003], [2.001, 1.308, -6.003], [8.004, 10.119, -4.002], [6.003, 8.57, -4.002], [8.004, 4.406, -4.002], [6.003, 2.857, -4.002], [4.002, 10.119, -4.002], [2.001, 8.57, -4.002], [4.002, 4.406, -4.002], [2.001, 2.857, -4.002], [8.004, 0.0, -2.001], [6.003, 7.021, -2.001], [8.004, 5.714, -2.001], [6.003, 1.308, -2.001], [4.002, 0.0, -2.001], [2.001, 7.021, -2.001], [4.002, 5.714, -2.001], [2.001, 1.308, -2.001], [8.004, 10.119, 0.0], [6.003, 8.57, 0.0], [8.004, 4.406, 0.0], [6.003, 2.857, 0.0], [4.002, 10.119, 0.0], [2.001, 8.57, 0.0], [4.002, 4.406, 0.0], [2.001, 2.857, 0.0], [8.004, 0.0, 2.001], [6.003, 7.021, 2.001], [8.004, 5.714, 2.001], [6.003, 1.308, 2.001], [4.002, 0.0, 2.001], [2.001, 7.021, 2.001], [4.002, 5.714, 2.001], [2.001, 1.308, 2.001], [8.004, 10.119, 4.002], [6.003, 8.57, 4.002], [8.004, 4.406, 4.002], [6.003, 2.857, 4.002], [4.002, 10.119, 4.002], [2.001, 8.57, 4.002], [4.002, 4.406, 4.002], [2.001, 2.857, 4.002], [8.004, 0.0, 6.003], [6.003, 7.021, 6.003], [8.004, 5.714, 6.003], [6.003, 1.308, 6.003], [4.002, 0.0, 6.003], [2.001, 7.021, 6.003], [4.002, 5.714, 6.003], [2.001, 1.308, 6.003], [0.049, 4.295, 7.811], [3.968, 4.291, 7.847], [0.007, 10.17, 8.076], [4.014, 10.138, 8.076], [6.022, 2.829, 7.976], [6.034, 8.542, 8.092], [2.004, 8.555, 8.076], [1.986, 2.7, 8.168], [4.081, 5.687, 9.685], [0.11, 5.584, 9.736], [6.12, 6.822, 10.07], [2.06, 6.887, 10.094], [7.895, 10.732, 10.462], [4.013, 10.715, 10.474], [5.835, 1.741, 10.466], [1.514, 2.079, 10.805], [1.956, 9.589, 11.149], [5.968, 9.414, 11.15], [4.088, 3.752, 11.207], [8.02, 3.693, 11.218], [1.696, 11.628, 12.024], [3.93, 5.766, 12.244], [2.134, 3.766, 12.171], [5.868, 11.36, 12.191], [5.936, 7.535, 12.192], [2.089, 7.676, 12.189], [6.031, 3.75, 12.284], [8.005, 7.654, 13.369], [3.887, 11.49, 13.394], [7.866, 11.462, 13.43], [4.013, 7.708, 13.479], [5.979, 1.852, 13.502], [1.948, 5.732, 13.494], [1.939, 9.621, 13.498], [8.072, 3.837, 13.541], [2.011, 1.932, 13.523], [5.97, 9.466, 13.523], [6.05, 5.668, 13.524], [4.052, 3.783, 13.576], [3.93, 9.605, 14.713], [4.004, 5.736, 14.756], [7.968, 9.556, 14.714], [8.013, 1.918, 14.746], [3.973, 1.891, 14.772], [8.021, 5.749, 14.751], [2.016, 5.753, 16.014], [1.985, 1.917, 16.04], [1.95, 9.562, 16.026], [5.995, 5.75, 16.016], [5.993, 1.916, 16.017], [5.961, 9.564, 16.017], [7.987, 7.649, 16.037], [7.989, 3.832, 16.085], [7.978, 11.446, 16.058], [3.981, 7.661, 16.046], [3.99, 3.835, 16.092], [3.979, 11.446, 16.083], [5.997, 3.827, 17.306], [5.985, 11.451, 17.331], [5.98, 7.664, 17.3], [1.982, 3.835, 17.312], [1.971, 11.447, 17.34], [1.986, 7.66, 17.303], [7.989, 3.833, 18.584], [7.978, 11.454, 18.6], [7.982, 7.667, 18.57], [3.989, 3.837, 18.581], [3.981, 11.463, 18.6], [3.985, 7.666, 18.571], [5.986, 5.746, 18.606], [5.988, 1.934, 18.636], [5.986, 9.547, 18.638], [1.982, 5.748, 18.608], [1.976, 1.938, 18.64], [1.976, 9.544, 18.64], [3.983, 1.946, 19.901], [3.982, 9.559, 19.907], [3.985, 5.745, 19.861], [7.984, 1.935, 19.924], [7.984, 9.551, 19.922], [7.985, 5.75, 19.868], [5.971, 1.961, 21.186], [5.973, 9.541, 21.161], [5.975, 5.753, 21.106], [1.992, 1.964, 21.188], [1.992, 9.544, 21.162], [1.99, 5.757, 21.105], [3.984, 3.859, 21.21], [3.985, 11.462, 21.192], [3.983, 7.635, 21.203], [7.982, 3.858, 21.177], [7.984, 11.456, 21.192], [7.983, 7.629, 21.208]]}}], "notes_on_the_results": {"notes": ["the search could add or remove atoms at the chemical potentials given, as if from a reservoir, and the interface energy includes what that gained; had the two crystals been their only source, with pure elements left over or the alloy's proportions shifted, the same cells would give 1.90 J/m², or less if those elements reacted in turn"]}, "run_times": ["structure search with the learned potential PET-MAD (206 atoms): 869 s on 16 vCPUs (AMD EPYC).", "r²SCAN relaxation in our DFT code (206 atoms): 321 s on 16 vCPUs (AMD EPYC).", "r²SCAN single point in our DFT code (206 atoms): 912 s on 16 vCPUs (AMD EPYC)."]}